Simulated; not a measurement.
{"formula": "CaAs2", "space_group": "P2_1/m", "property": "band gap", "method": {"name": "HSE06, without phonons or spin–orbit coupling", "program": "dft", "known_error": "In our tests HSE06 closed several narrow gaps, of up to 0.3 eV, and an optical one of 0.75 eV. A zero can also be false where the real crystal has a lower symmetry."}, "caution": "The crystal's structure or ground state is in some doubt; see the notes after the results.", "values": {"band_gap_eV": 0.0}, "structure": {"cell": {"a": 4.428, "b": 3.755, "c": 8.433, "beta": 98.64}, "sites": [["Ca", "2e", 0.1166, 0.25, 0.2231], ["As", "2e", 0.4288, 0.25, 0.9008], ["As", "2e", 0.6765, 0.25, 0.4806]], "relaxed_in": "r²SCAN", "starting_structure": "a calculated one from the Alexandria database"}, "ground_state": {"method": "r²SCAN", "program": "dft", "energy_above_hull_meV_per_atom": 19, "band_gap_eV": 0.0, "magnetic_order": "none"}, "notes_on_the_results": {"notes": ["The bands touch, cross or nearly do, so any gap is under 0.05 eV.", "The band edges aren't followed once the gap has closed, so how far the bands overlap or have crossed is unknown.", "The remaining notes are on the crystal's structure and ground state.", "Learned potentials relaxed some other structures of this formula and put them higher, and DFT didn't calculate them, so one may still be lower.", "The ground state's bands, in r²SCAN, touch or overlap only slightly, and that functional can close a real gap."]}, "run_times": {"this_property": ["HSE06 single point with band energies (6 atoms, 108 k-points, bands at 7 k-points): 19 s on 16 vCPUs (AMD EPYC)."]}}